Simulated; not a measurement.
{"guest": "O", "face": "δ-Ni₂Si(100)", "about": "O in place of Ni, from the face inwards. That bears on whether it gathers at the face of a growing film of Ni2Si, or is buried in it. The face was cut from the crystal with a = 5.02, b = 3.71, c = 7.04 Å, with Ni outermost.", "method": "Plane-wave PAW DFT in VASP 6.6.1, with its usual datasets at 450 eV. rev-vdW-DF2 made the structures, from the proposals of the learned potential PET-MAD. RPBE, BEEF-vdW and r²SCAN+rVV10 are single points on those, with all lengths scaled to each one's own lattice. The face is an ideal one, in a small cell with no other defect, and energies are electronic unless they say otherwise. The slab is Ni40Si20, 11.9 Å thick with its lowest 24 atoms held, in a cell of 0.52 nm² by 25.6 Å. Its k-mesh is 3×3 for structures and 4×5 shifted for energies, which are extrapolated from a Gaussian smearing of 0.2 eV, and have a dipole correction. The slab's runs have no spin, and each state was tested for a magnet from one start in rev-vdW-DF2. As the clean slab relaxed, an atom moved by 0.44 Å from the ideal cut. Against rev-vdW-DF2's, lengths are +1.2% in RPBE, +0.7% in BEEF-vdW, -0.9% in r²SCAN+rVV10. The guest is counted from H2O less H2, in the gas, and the atom that it replaces from ferromagnetic solid Ni, which needn't be in equilibrium with this compound.", "search": "One Ni atom was replaced in each of 4 of its planes, which belong to 2 unlike sublattices. Energies are compared within each. At each site, PET-MAD relaxed 32 starts up to 1.5 Å off the site, and DFT the lowest one or two that stayed within 2.4 Å of it and left the other atoms on theirs. Any structure in which whole planes of the film had slid was set aside, even if lower, since these values are for the unfaulted film. The guest may be lower between the atoms, on top of the face, or where a neighbour has filled the site, none of which is sought here, and nor is any barrier.", "known_errors": ["Our check against measurements, mostly quoted ones, had only lone atoms in pure metals, with no halogen and only two on a lattice site. It added the interstitials' zero-point energies. For the deepest H's energy against the enthalpy of solution in the bulk, in 14 cases (H), rev-vdW-DF2 was off by a mean 0.11 eV (24% of their mean size), and by 21% in the changes between them, which met our mark. The first figure is 42% in RPBE, 52% in BEEF-vdW and 23% in r²SCAN+rVV10. For the face's state against the deepest, beside the enthalpy of segregation, in 15 cases (C, S, Si and H), rev-vdW-DF2 was off by a mean 0.29 eV (23% of their mean size), and by 56% in the changes between them, which missed our mark. The first figure is 25% in RPBE, 25% in BEEF-vdW and 30% in r²SCAN+rVV10. Those on a lattice site were off by 0.70 eV (50%) and 0.75 eV (79%), against measurements that we had marked beforehand as weak.", "In random samples, the differences between a case's states and tops moved by a mean 0.01 eV (1% of their mean size) and at most 0.10 eV, in 174 cases, with two more k-points each way in rev-vdW-DF2. Lone atoms' formation energies then moved by a mean 0.01 eV (1% of their mean size) and at most 0.14 eV, in 171 cases. The Bader charges' grid wasn't tested.", "Our DFT code, a second code with its own datasets, differed on the energies between states and tops by a mean 0.02 eV (1% of their mean size) and at most 0.14 eV, in 122 cases, and in r²SCAN+rVV10 by a mean 0.02 eV (1% of their mean size) and at most 0.15 eV, in 122 cases. It didn't repeat the formation energies.", "On lattice sites, a larger slab moved those differences in rev-vdW-DF2 by a mean 0.11 eV (13% of their mean size) and at most 0.53 eV, in 18 cases, and the formation energies by a mean 0.09 eV (5% of their mean size) and at most 0.59 eV, in 20 cases.", "Between the atoms, a larger slab moved those differences in rev-vdW-DF2 by a mean 0.08 eV (4% of their mean size) and at most 0.37 eV, in 9 cases, and the formation energies by a mean 0.05 eV (4% of their mean size) and at most 0.20 eV, in 9 cases.", "With three times the starts, on the same potential, 1 of 119 states and 1 of 15 tops were new or over 0.05 eV lower."], "sites": [{"site_under_the_outermost_atoms_Å": 0.0, "sublattice": "A", "the_guest_lies": "beside or over the vacancy, rather than in it", "formation_energy_eV": {"rev-vdW-DF2": 0.36, "RPBE": 0.74, "BEEF-vdW": 0.5, "r²SCAN+rVV10": 0.36, "range": "0.38 eV, 78% of their mean size", "signs": "agree"}, "energy_over_that_at_4.4_Å_eV": {"rev-vdW-DF2": -2.1, "RPBE": -2.16, "BEEF-vdW": -2.21, "r²SCAN+rVV10": -2.25, "range": "0.15 eV, 7% of their mean size", "signs": "agree"}, "in_rev-vdW-DF2": {"move_off_the_site_Å": 2.08, "height_over_the_clean_face's_outermost_atoms_Å": 0.47, "nearest_neighbours_Å": {"Si": [1.68], "Ni": [1.92, 2.06]}, "bader_charge_e": -1.25, "largest_move_of_a_film_atom_Å": 0.31, "it_and_its_neighbours_Å": "O 0.00 0.00 0.47; Si 1.06 0.33 -0.79; Ni -1.12 1.49 0.01; Ni -1.07 -0.76 -1.12"}}, {"site_under_the_outermost_atoms_Å": 0.7, "sublattice": "B", "the_guest_lies": "beside or over the vacancy, rather than in it", "formation_energy_eV": {"rev-vdW-DF2": 0.64, "RPBE": 0.93, "BEEF-vdW": 0.7, "r²SCAN+rVV10": 0.64, "range": "0.29 eV, 40% of their mean size", "signs": "agree"}, "energy_over_that_at_3.8_Å_eV": {"rev-vdW-DF2": -1.69, "RPBE": -1.91, "BEEF-vdW": -1.89, "r²SCAN+rVV10": -1.9, "range": "0.22 eV, 12% of their mean size", "signs": "agree"}, "in_rev-vdW-DF2": {"move_off_the_site_Å": 2.22, "height_over_the_clean_face's_outermost_atoms_Å": 0.85, "nearest_neighbours_Å": {"Si": [1.65], "Ni": [1.86]}, "bader_charge_e": -1.25, "largest_move_of_a_film_atom_Å": 0.35, "it_and_its_neighbours_Å": "O 0.00 0.00 0.85; Si -0.30 0.86 -0.52; Ni -0.60 -1.56 0.04"}}, {"site_under_the_outermost_atoms_Å": 3.8, "sublattice": "B", "the_guest_lies": "beside or over the vacancy, rather than in it", "formation_energy_eV": {"rev-vdW-DF2": 2.33, "RPBE": 2.84, "BEEF-vdW": 2.59, "r²SCAN+rVV10": 2.54, "range": "0.51 eV, 20% of their mean size", "signs": "agree"}, "in_rev-vdW-DF2": {"move_off_the_site_Å": 1.42, "height_over_the_clean_face's_outermost_atoms_Å": -2.57, "nearest_neighbours_Å": {"Si": [1.75, 1.81], "Ni": [2.14, 2.14]}, "bader_charge_e": -1.48, "largest_move_of_a_film_atom_Å": 0.28, "it_and_its_neighbours_Å": "O 0.00 0.00 -2.57; Si -1.29 -0.68 -3.54; Si 0.23 0.12 -0.77; Ni -1.19 1.77 -2.40; Ni 0.79 -1.98 -2.40"}}, {"site_under_the_outermost_atoms_Å": 4.4, "sublattice": "A", "the_guest_lies": "beside or over the vacancy, rather than in it", "formation_energy_eV": {"rev-vdW-DF2": 2.46, "RPBE": 2.9, "BEEF-vdW": 2.71, "r²SCAN+rVV10": 2.61, "range": "0.44 eV, 16% of their mean size", "signs": "agree"}, "in_rev-vdW-DF2": {"move_off_the_site_Å": 1.45, "height_over_the_clean_face's_outermost_atoms_Å": -4.41, "nearest_neighbours_Å": {"Si": [1.74, 1.75], "Ni": [2.06]}, "bader_charge_e": -1.52, "largest_move_of_a_film_atom_Å": 0.31, "it_and_its_neighbours_Å": "O 0.00 0.00 -4.41; Si 1.38 -0.28 -3.39; Si -1.03 0.57 -5.70; Ni -0.78 0.84 -2.70"}}], "doubts": ["Some of these results are doubtful; see the notes after them."], "notes_on_the_results": {"doubts": ["The clean slab may be a magnet, as its test with spin gave no usable energy."]}, "run_times": ["rev-vdW-DF2 single points on a crystal at several volumes in VASP, 2 runs (1 to 12 atoms): 356 to 1,033 s each on 16 vCPUs (AMD EPYC).", "RPBE single points on a crystal at several volumes in VASP, 2 runs (1 to 12 atoms): 41 to 621 s each on 16 vCPUs (AMD EPYC).", "BEEF-vdW single points on a crystal at several volumes in VASP, 2 runs (1 to 12 atoms): 380 to 1,097 s each on 16 vCPUs (AMD EPYC).", "r²SCAN+rVV10 single points on a crystal at several volumes in VASP, 2 runs (1 to 12 atoms): 106 to 1,146 s each on 16 vCPUs (AMD EPYC).", "a search with the learned potential PET-MAD, 5 runs (60 atoms): 59 to 89 s each on 16 vCPUs (AMD EPYC).", "rev-vdW-DF2 relaxation of a slab in VASP, with the learned potential PET-MAD choosing the steps, 8 runs (60 atoms): 442 to 1,639 s each on 16 vCPUs (AMD EPYC, Intel Xeon).", "rev-vdW-DF2 single point on a slab in VASP, with Bader's charges by critic2, 7 runs (60 atoms): 460 to 921 s each on 16 vCPUs (AMD EPYC).", "RPBE, BEEF-vdW and r²SCAN+rVV10 single points on a slab in VASP, 5 runs (60 atoms): 2,439 to 3,423 s each on 16 vCPUs (AMD EPYC, Intel Xeon).", "rev-vdW-DF2 test for spin in VASP, 5 runs (60 atoms): 5,800 to 9,819 s each on 16 vCPUs (AMD EPYC).", "rev-vdW-DF2 relaxation of a molecule, and its single points in four functionals, in VASP, 2 runs (2 to 3 atoms): 132 to 209 s each on 16 vCPUs (AMD EPYC)."]}